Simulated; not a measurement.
{"formula": "YbF3", "space_group": "Pnma", "property": "a calculation that gave no result", "of": {"calculation": "the vibrations' shifts with pressure"}, "method": {"name": "the vibrations' shifts with pressure, for the crystal as relaxed in r²SCAN", "program": "dft"}, "notes": ["The remaining notes are on the crystal's structure and ground state.", "r²SCAN binds trivalent Yb too weakly, by about 0.6 eV for each Yb atom beyond its usual error, and divalent YbCl₂ by 0.4, in our tests against measurement. It also puts Yb's filled 4f levels too high, which narrows the gap of a compound of divalent Yb or closes it.", "Beside the open 4f shell of trivalent Ce, Eu or Yb, the gap in r²SCAN usually opens at the 4f levels, and was 4 to 8 times too narrow in our tests on five oxides.", "With spin–orbit coupling a gap in r²SCAN is usually too narrow, so it needn't be nearer the real one than the gap without.", "r²SCAN can choose the wrong magnetic order, or give one to a crystal that really has none."], "caution": "Some of these results are doubtful; see the notes after them.", "structure": {"cell": {"a": 6.062, "b": 6.785, "c": 4.598}, "sites": [["Yb", "4c", 0.1337, 0.25, 0.0445], ["F", "4c", 0.4697, 0.25, 0.8806], ["F", "8d", 0.1639, 0.5632, 0.8544]], "relaxed_in": "r²SCAN", "starting_structure": "a measured one from the Crystallography Open Database"}, "ground_state": {"method": "r²SCAN", "program": "dft", "energy_above_hull_meV_per_atom": 0, "magnetic_order": "ferromagnetic"}, "notes_on_the_results": {"notes": ["No shifts with pressure are given, since the cell's shape doesn't follow smoothly."]}, "run_times": {"this_calculation": ["r²SCAN relaxation in a fixed cell, 8 runs (16 atoms, 192 k-points, spin-polarised): from 71 s (3 steps) to 7.4 min (5 steps) on 16 vCPUs (AMD EPYC), summing to 28 min."]}}